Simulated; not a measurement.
{"step": "Si(CH3)(OC(CF3)(CHC(CF3)(O)))* → hfac* + SiCH3*", "abbreviations": {"hfac": "hexafluoroacetylacetonate, C5HO2F6"}, "face": "Cu(111)", "about": "Part of a network of reactions for the thermal atomic layer deposition of Cu on itself. The slab was cut from the crystal at rev-vdW-DF2's lattice (a = 3.608 Å), and is 6.2 Å thick, with its lowest 50% of atoms held. In rev-vdW-DF2's tests of this slab with Cl, CO and an adatom, a finer k-mesh than the energies' moved an energy of adsorption by up to 0.02 eV (1.4%), a wider cell (where the site was the same) by 0.03 eV (2.2%), and more held layers by 0.04 eV (3.0%), where the percentages are of those energies' mean size.", "method": "Plane-wave PAW DFT in our DFT code. rev-vdW-DF2 made the structures and vibrations, from starts that learned potentials proposed, and r²SCAN+rVV10, optB88-vdW and RPBE are single points on those structures. optB88-vdW is close kin to rev-vdW-DF2, so their agreement shows little, and RPBE has no dispersion, so it binds large fragments too weakly. A star marks what is adsorbed. Each fragment is alone in its cell on a clean face, where a film that grows is crowded and rough. Energies are electronic, with no zero-point energy unless they say so. The slab is Cu100, with its lowest 50 atoms held, in a cell of 1.41 nm² by 25 Å, with a dipole correction. Its k-mesh is 2×2 shifted for structures and 3×3 shifted for energies, which are extrapolated from a Gaussian smearing of 0.2 eV. Each energy had a search for lower electronic states. rev-vdW-DF2's also tested for a magnet, and the other methods have spin only where it found one. Wavenumbers are with the slab held still, so by the reduced mass the stretch of a bond to one of its atoms is too low, by up to about half where that atom is much the lighter. Reactants and products are each at their lowest found, and apart, from runs that aren't among those timed here. Atoms count as bonded within 1.22 times the sum of their covalent radii plus 0.1 Å, and hollows of different stacking aren't told apart.", "search": "The learned potential PET-MAD began 18 scans and 40 guesses with the bonds half made, and refined the lowest, which it also tried at 24 other places. Another learned potential climbed from 32 copies of the lowest tops. DFT tried 4 of the lowest paths, and a lower one may exist. Moves between sites and conformers are taken to be faster than the step. One calculator jumped between all these structures, which is the likely cause of any warning on its trajectory's energy.", "known_errors": ["Against 15 barriers of small molecules on Ru, Rh, Ir and NiAl, derived from measurements (three are those of functionals that match molecular beams, one of them RPBE), the mean absolute error was 0.41 eV (46% of the mean size) in rev-vdW-DF2, 0.50 (55%) in r²SCAN+rVV10, 0.35 (39%) in optB88-vdW and 0.16 (18%) in RPBE. On average rev-vdW-DF2 put the 7 from the gas 0.56 eV (77%) too low, the 5 splittings on the surface 0.29 eV (31%) too low and the 3 recombinations 0.28 eV (22%) too high. In rev-vdW-DF2, 29 differences between them of over 0.2 eV (0.87 on average) were 58% off, and 86% had the right sign. So rev-vdW-DF2 missed our pass mark (0.2 eV and 25%, with differences under 50% off and 85% right in sign). RPBE met it. Trends between faces are barely tested. No measured case had a halogen, a precursor or a large ligand, or was on Mo or a silicide.", "A random 162 steps were searched again on PET-MAD alone, about three times as hard and from another seed. In rev-vdW-DF2 its top was over 0.1 eV lower (about 14% of a typical barrier) in 24, and that much higher in 11. Only 10 of the lower ones were converged saddles that lead to the products, and those were at most 0.5 eV lower.", "As a test of the program alone, VASP made r²SCAN+rVV10 single points on the same structures for 1099 steps of smaller fragments without spin. Its barriers differed from our DFT code's by a mean 0.004 eV (0.6% of their mean size), and by at most 0.03."], "outcome": "The top is a saddle that was converged on DFT's forces, with a negative curvature along its mode. DFT relaxations from its two sides gave the structures before and after it. Those could stop at 0.05 eV/Å, so either may be a shelf and no true minimum.", "top_above_the_reactants_eV": {"rev-vdW-DF2": 0.56, "r²SCAN+rVV10": 0.8, "optB88-vdW": 0.5, "RPBE": -0.16, "range": "0.96 eV, 190% of their mean size (0.30 eV without RPBE)"}, "reaction_energy_eV": {"rev-vdW-DF2": 0.54, "r²SCAN+rVV10": 0.62, "optB88-vdW": 0.53, "RPBE": -0.2, "range": "0.82 eV, 174% of their mean size (0.09 eV without RPBE)", "signs": "differ, but only by RPBE's"}, "rates": {"about": "By transition-state theory, at kT/h over the highest in free energy of the top and the two sides, with no tunnelling, diffusion or count of equivalent paths. Where two fragments meet, a constant is per site, and is to be multiplied by both coverages. The adsorbate's atoms vibrate harmonically on a rigid slab, with imaginary modes and those under 50 cm⁻¹ raised to that, which understates the entropy of what is loosely bound.", "°C": [200, 300, 400], "forward": {"rev-vdW-DF2_zero_point_change_to_the_top_eV": 0.02, "rev-vdW-DF2_prefactor_over_the_top_at_300_°C_per_s": "3.7e+13", "log10_rate_constant_per_s": {"rev-vdW-DF2": [7.4, 8.5, 9.3], "r²SCAN+rVV10": [4.9, 6.4, 7.5], "optB88-vdW": [8.0, 9.0, 9.7], "RPBE": [13.0, 13.1, 13.1], "range": [8.1, 6.7, 5.6], "range_without_RPBE": [3.1, 2.6, 2.2]}}, "backward": {"rev-vdW-DF2_zero_point_change_to_the_top_eV": 0.01, "rev-vdW-DF2_prefactor_over_the_top_at_300_°C_per_s": "8.3e+11", "log10_rate_constant_per_s": {"rev-vdW-DF2": [11.7, 11.7, 11.8], "r²SCAN+rVV10": [10.0, 10.3, 10.6], "optB88-vdW": [12.2, 12.1, 12.1], "RPBE": [9.4, 9.8, 10.0], "range": [2.8, 2.3, 2.1], "range_without_RPBE": [2.2, 1.8, 1.5]}}}, "in_rev-vdW-DF2": {"apart": {"Si(CH3)(OC(CF3)(CHC(CF3)(O)))*": "Si to 3 Cu; C to 1 Cu (×3); O to 2 Cu", "SiCH3*": "Si to 3 Cu", "hfac*": "O to 2 Cu (×2)"}, "along_the_path": {"before": {"eV_against_the_top_on_the_structures_mesh": -0.48, "parting_Si5–O6_Å": 1.75, "bonded": "Si to 3 Cu; O to 1 Cu"}, "top": {"eV_against_the_top_on_the_structures_mesh": 0.0, "parting_Si5–O6_Å": 2.56, "bonded": "Si to 3 Cu; O to 1 Cu (×2)"}, "after": {"eV_against_the_top_on_the_structures_mesh": -0.17, "parting_Si5–O6_Å": 5.0, "bonded": "Si to 3 Cu; O to 1 Cu (×2)"}}, "at_the_top": {"bonds_to_the_slab_Å": {"Si5–Cu(s)": [2.25, 2.27, 2.37], "O6–Cu(s)": [2.18], "O11–Cu(s)": [2.02]}, "own_bonds_Å": {"C1–Si5": 1.87, "O6–C7": 1.27, "C7–C8": 1.4, "C8–C10": 1.41, "C10–O11": 1.26, "C10–C12": 1.55, "C12–F13": 1.37, "C12–F14": 1.34, "C12–F15": 1.35, "C7–C16": 1.55, "C16–F17": 1.35, "C16–F18": 1.35, "C16–F19": 1.36}, "bader_charge_e": -0.3, "bader_charges_e": {"C1": -0.74, "Si5": 1.16, "O6": -1.14, "C7": 0.82, "C8": -0.04, "C10": 0.86, "O11": -1.12, "C12": 1.73, "F13": -0.64, "F14": -0.63, "F15": -0.63, "C16": 1.73, "F17": -0.64, "F18": -0.63, "F19": -0.62}, "work_function_eV": {"clean": 5.04, "with_it": 4.92}, "d_band_centre_of_the_bonded_atoms_when_clean_eV": -2.45, "largest_move_of_a_slab_atom_Å": 0.13, "wavenumbers_cm-1": "68i 16 22 27 42 43 45 60 76 89 102 124 147 166 183 194 222 229 249 259 282 310 339 415 429 487 502 544 555 633 691 697 708 713 729 737 775 804 911 1036 1060 1065 1119 1135 1141 1201 1211 1249 1382 1388 1426 1516 1561 2946 3030 3041 3126", "structure_Å": "C1 0.00 0.00 3.49; H2 1.09 0.09 3.57; H3 -0.33 -0.93 3.98; H4 -0.46 0.86 3.99; Si5 -0.44 -0.03 1.67; O6 -2.68 -1.10 2.29; C7 -3.62 -0.93 3.13; C8 -4.62 -1.83 3.50; H9 -5.32 -1.51 4.27; C10 -4.73 -3.15 3.04; O11 -4.08 -3.72 2.12; C12 -5.81 -4.04 3.72; F13 -6.98 -3.96 3.01; F14 -5.44 -5.33 3.74; F15 -6.09 -3.65 4.98; C16 -3.61 0.41 3.91; F17 -2.99 1.39 3.21; F18 -4.86 0.84 4.20; F19 -2.95 0.27 5.09; Cu(s) -0.23 -1.47 -0.04; Cu(s) -1.58 0.94 -0.03; Cu(s) 1.02 0.86 0.03; Cu(s) -2.81 -1.34 0.13; Cu(s) -4.09 -3.57 0.10"}}, "notes": ["Whatever has over nine atoms other than H is in a wider cell than the rest. Each energy is taken against its own cell's clean slab.", "In optB88-vdW, RPBE the top lies below the reactants or the products, so the barrier is only the rise to the higher of those."], "run_times": ["a search for a fragment's poses with the learned potential PET-MAD (119 atoms): 1,048 s on 16 vCPUs (Intel Xeon).", "a search for a step's saddles with the learned potential PET-MAD (119 atoms): 1,816 s on 16 vCPUs (AMD EPYC).", "rev-vdW-DF2 search for a saddle and its ends in our DFT code, with the learned potential PET-MAD choosing the steps, 2 runs (119 atoms): 1,012 to 4,942 s each on 16 vCPUs (AMD EPYC, Intel Xeon).", "rev-vdW-DF2 relaxation of a slab in our DFT code (100 atoms): 52 s on 16 vCPUs (AMD EPYC).", "rev-vdW-DF2 single point on a slab in our DFT code, with a search for lower electronic states, 3 runs (100 to 119 atoms): 39 to 812 s each on 16 vCPUs (AMD EPYC, Intel Xeon).", "r²SCAN+rVV10 single point on a slab in our DFT code, with a search for lower electronic states, 2 runs (100 to 119 atoms): 264 to 1,432 s each on 16 vCPUs (AMD EPYC, Intel Xeon).", "optB88-vdW single point on a slab in our DFT code, with a search for lower electronic states, 2 runs (100 to 119 atoms): 119 to 194 s each on 16 vCPUs (AMD EPYC, Intel Xeon).", "RPBE single point on a slab in our DFT code, with a search for lower electronic states, 2 runs (100 to 119 atoms): 118 to 266 s each on 16 vCPUs (Intel Xeon).", "searches for saddles and their ends with a learned potential, and not DFT (119 atoms): 37 s on one shared H100.", "rev-vdW-DF2 force constants of an adsorbate by finite differences in our DFT code, 4 runs (119 atoms): 1,278 to 2,265 s each on 16 vCPUs (AMD EPYC, Intel Xeon)."]}